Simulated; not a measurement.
{"formula": "Gd2HfO5", "space_group": "Cmcm", "property": "orbital make-up of the electronic states", "method": {"name": "r²SCAN, with Löwdin's projections of the states", "program": "our DFT code", "known_error": "In our tests on 61 crystals, our DFT code and VASP agreed within 0.05 eV on a centre and 1 point on a share nine times in ten, but another choice of orbitals often changes a share by 10 to 60% of itself, and typically moves a centre by 0.1 eV, or by 0.3 for an early metal's d and 0.7 for a metal's p."}, "notes": ["Our DFT code projects the states on free atoms' orbitals, made orthogonal by Löwdin's method, and our own script averages over energy, so counts and shares are approximate.", "A shell's centre is the mean energy of the middle 80% of its filled states, over all its element's atoms, and its marks are the means around their 10% and 90% points. Its count includes its share of the bonds, so a formally empty shell has one too.", "What a shell has below the lowest energy that is counted, as in the 2s bands of N, O and F, is left out, so its count can be short.", "r²SCAN puts Gd's filled 4f states about 3 eV too high, and its empty ones too low.", "Energies are from the valence-band top, and states are counted down to −12 eV. A shell may have gaps between its marks, so its centre is a mean and needn't be a level. Weight in a distant band can pull a mark far out, and the centre too.", "The shares of the highest filled and the lowest empty state are means over any states that are degenerate with them. Those within 0.3 eV can differ, since a flatter band nearby can outweigh that state.", "The d shell of Gd is wide enough to take in part of the neighbours' states, so its weight in the filled states can be too high.", "These states are calculated without spin–orbit coupling, which would split Gd 4f and Hf 5d.", "The remaining notes are on the crystal's structure and ground state.", "The gap in r²SCAN is typically 20 to 30% too narrow, by our tests.", "r²SCAN can choose the wrong magnetic order, or give one to a crystal that really has none."], "caution": "Some of these results are doubtful; see the notes after them.", "structure": {"cell": {"a": 4.117, "b": 11.399, "c": 10.923}, "sites": [["Gd", "8f", 0, 0.1392, 0.0676], ["Hf", "4c", 0, 0.8252, 0.25], ["O", "4c", 0, 0.2706, 0.25], ["O", "8f", 0, 0.0491, 0.6195], ["O", "8f", 0, 0.2881, 0.5902]], "relaxed_in": "r²SCAN", "starting_structure": "a calculated one from the Materials Project"}, "values": {"filled_shells": {"Gd 5d": {"electrons_per_atom": 1.2, "centre_eV": -2.26, "lower_mark_eV": -3.4, "upper_mark_eV": -0.9}, "Gd 4f": {"electrons_per_atom": 7.1, "centre_eV": -1.87, "lower_mark_eV": -2.4, "upper_mark_eV": -1.1}, "Hf 5d": {"electrons_per_atom": 1.7, "centre_eV": -2.7, "lower_mark_eV": -3.4, "upper_mark_eV": -1.3}, "O 2p": {"electrons_per_atom": 4.9, "centre_eV": -1.77, "lower_mark_eV": -3.3, "upper_mark_eV": -0.4}}, "shares_within_0.3_eV_of_the_valence_band_top_percent": {"O 2p": 83, "Gd 4f": 11, "Gd 5d": 2, "the rest": 3}, "shares_within_0.3_eV_of_the_conduction_band_bottom_percent": {"Gd 4f": 17, "Gd 5d": 11, "O 2p": 4, "Hf 5d": 2, "the rest": 66}, "shares_of_the_highest_filled_state_percent": {"O 2p": 85, "Gd 4f": 12, "Gd 5d": 1, "the rest": 2}, "shares_of_the_lowest_empty_state_percent": {"Gd 4f": 12, "Gd 5d": 10, "Hf 5d": 2, "O 2p": 2, "the rest": 75}}, "ground_state": {"method": "r²SCAN", "program": "our DFT code", "energy_above_hull_meV_per_atom": 55, "magnetic_order": "antiferromagnetic"}, "notes_on_the_results": {"notes": ["The rest of the states lies in shells that aren't named, such as most elements' outer s, or in no orbital, as between the atoms. At the conduction-band bottom it is so large that the named shells are a poor description. Most metals' empty p shells aren't projected on, so their neighbours' counts and shares take in part of that weight.", "The remaining notes are on the crystal's structure and ground state.", "Another structure of this formula, one from the Materials Project in space group Pnma, lies 6 meV per atom below the crystal."]}, "run_times": {"this_property": ["Our DFT code, r²SCAN single point with density of states (16 atoms, 147 k-points, 980-point k-mesh for the density of states, spin-polarised): 4.1 min on 16 vCPUs (AMD EPYC)."]}}